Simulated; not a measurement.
{"formula": "CoRhPd", "space_group": "Cmcm", "property": "plasma frequency and Fermi velocity", "method": {"name": "r²SCAN", "program": "The DFT code and BoltzTraP2 26.3.1", "known_error": "In our tests on 28 metals, its plasma frequencies missed the measured ones by 13% in the median and were mostly too high, most of all in the magnets Fe and FeSn, at 1.7 and 2.6 times the measured."}, "notes": ["BoltzTraP2 interpolated the bands from 432 irreducible k-points. The sums over the Fermi surface are at 300 K, without spin–orbit coupling. The plasma frequency is Drude's, unscreened. All electrons are taken to have one mean free path λ, which isn't calculated. Correlations that make electrons heavier are left out.", "These are the figures of the magnetic order that is given, and can change much with that order.", "The remaining notes are on the crystal's structure and ground state.", "r²SCAN puts the magnetic metals Cr, Fe and Co too low in energy beside many of their compounds, so one that has been made can seem unstable, most of all where that element is among its competing phases.", "r²SCAN can give a metal moments that are too large, or that the real one lacks, and can choose the wrong order."], "caution": "The crystal's structure or ground state is in some doubt; see the notes after the results.", "structure": {"cell": {"a": 2.68, "b": 15.226, "c": 3.955}, "sites": [["Co", "4c", 0, 0.0401, 0.25], ["Rh", "4c", 0, 0.3946, 0.25], ["Pd", "4c", 0, 0.205, 0.25]], "relaxed_in": "r²SCAN", "starting_structure": "a calculated one from the Alexandria database"}, "values": {"plasma_frequency_eV": 5.39, "rms_fermi_velocity_1e5_m_per_s": 4.7, "resistivity_times_mean_free_path_1e-16_ohm_m2": 9.58, "lowest_plasma_frequency_eV": 4.58, "highest_plasma_frequency_eV": 6.37, "resistivity_times_mean_free_path_along_best_axis_1e-16_ohm_m2": 6.72, "resistivity_times_mean_free_path_along_worst_axis_1e-16_ohm_m2": 15.3, "spin_polarisation_of_current_percent": 31}, "ground_state": {"method": "r²SCAN", "program": "dft", "energy_above_hull_meV_per_atom": 20, "magnetic_order": "ferromagnetic", "kind_of_order_is_decided_in_this_method": false}, "notes_on_the_results": {"notes": ["The plasma frequency is 6.37 eV along a, 5.05 along c and 4.58 along b, with a root mean square of 5.39.", "The resistivity times λ is 6.72 × 10⁻¹⁶ Ω m² along a, 10.1 along c and 15.3 along b, with a harmonic mean of 9.58.", "The mean plasma frequency is 4.36 eV for the majority spin and 3.16 eV for the minority spin, which add in squares. In these sums the two spins have 0.14 and 0.54 states per eV and atom, with root-mean-square velocities of 8.38 and 3.10 × 10⁵ m/s. With one relaxation time, the current's spin polarisation is 31%, in favour of the majority spin.", "The remaining notes are on the crystal's structure and ground state.", "The magnetic order is undecided, since the lowest states are too close to rank with confidence.", "The ground state leaves out spin–orbit coupling, which is strong on Rh, and can change or remove the moments, and with them the order and any gap."]}, "run_times": {"this_property": ["r²SCAN single point with band energies, 3 runs (6 atoms, 1,188 k-points, spin-polarised): from 17 s (bands at 186 k-points) to 26 s (bands at 320 k-points) on 16 vCPUs (AMD EPYC), summing to 61 s.", "BoltzTraP2, band interpolation and Boltzmann transport, 2 runs (6 atoms): 35 s (16 bands, 186 irreducible k-points) and 39 s (17 bands, 432 irreducible k-points) on 4 vCPUs (Intel Xeon).", "Together these used 21 vCPU-minutes."]}}